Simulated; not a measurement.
{"series": "Hf(CH3O)* → Hf* + CH3O*, on the clean faces of conductors", "what_changes": "the face", "about": "These values are gathered from the members' own records, and the series may have further members that aren't given here. A pair of members is compared in the methods that have both. The methods disagree on it if two put it in opposite orders, each by more than any stated margin, and it's otherwise too close to tell if one is within that margin. Signs are counted likewise. A percentage is null where the mean size is within the margin. Agreement between methods doesn't show that they're right.", "quantities": [{"quantity": "the reaction's energy, in eV", "methods_and_checks": ["Plane-wave PAW DFT. rev-vdW-DF2 made the structures and vibrations, from starts that learned potentials proposed, and r²SCAN+rVV10, optB88-vdW and RPBE are single points on those structures. optB88-vdW is close kin to rev-vdW-DF2, so their agreement shows little, and RPBE has no dispersion, so it binds large fragments too weakly. A star marks what is adsorbed. Each fragment is alone in its cell on a clean face, where a film that grows is crowded and rough. Energies are electronic, with no zero-point energy unless they say so. Against 9 binding energies of H, O and small molecules on Ru, Rh and Ir, derived from measurements, the mean absolute error was 0.33 eV (29% of the mean size) in rev-vdW-DF2, 0.49 (43%) in r²SCAN+rVV10, 0.33 (29%) in optB88-vdW and 0.29 (25%) in RPBE. In rev-vdW-DF2, all of them were too strong. RPBE's error is mostly that of NH₃ and two alkanes, which it binds too weakly or not at all. In rev-vdW-DF2, 7 differences between them of over 0.2 eV (0.61 on average) were 25% off, and 100% had the right sign. So rev-vdW-DF2 missed our pass mark (0.2 eV and 25%, with differences under 50% off and 85% right in sign). Trends between faces are barely tested. No measured case had a halogen, a precursor or a large ligand, or was on Mo or a compound. In all 26 whole reactions that were checked against tabulated enthalpies (of metal halides, carbonyls and RuO₄), all four methods put the way from the gaseous precursor to the film too far uphill, by a mean 1.6 to 1.9 eV a molecule (47% to 57% of the mean size). Their spread doesn't show this error, and how it's shared among the steps is unknown."], "members": [{"member": "HfN(100)", "rev-vdW-DF2": 0.83, "r²SCAN+rVV10": 0.78, "optB88-vdW": 0.77, "RPBE": 0.6}, {"member": "HfSi(210)", "rev-vdW-DF2": 0.98, "r²SCAN+rVV10": 1.16, "optB88-vdW": 0.97, "RPBE": 0.83}], "agreement": {"margin": 0.05, "all methods but RPBE": {"on_each_member's_sign": {"agree": 2, "disagree": 0}, "on_each_pair's_order": {"agree": 1, "disagree": 0}}, "all methods": {"on_each_member's_sign": {"agree": 2, "disagree": 0}, "on_each_pair's_order": {"agree": 1, "disagree": 0}}, "r²SCAN+rVV10 against rev-vdW-DF2": {"on_each_member's_sign": {"agree": 2, "disagree": 0}, "on_each_pair's_order": {"agree": 1, "disagree": 0}, "mean_difference": 0.065, "mean_absolute_difference_as_percent_of_the_mean_size": 12.7, "mean_absolute_difference_in_changes_between_members_as_percent_of_their_mean_size": 153.3}, "optB88-vdW against rev-vdW-DF2": {"on_each_member's_sign": {"agree": 2, "disagree": 0}, "on_each_pair's_order": {"agree": 1, "disagree": 0}, "mean_difference": -0.035, "mean_absolute_difference_as_percent_of_the_mean_size": 3.9, "mean_absolute_difference_in_changes_between_members_as_percent_of_their_mean_size": 33.3}, "RPBE against rev-vdW-DF2": {"on_each_member's_sign": {"agree": 2, "disagree": 0}, "on_each_pair's_order": {"agree": 1, "disagree": 0}, "mean_difference": -0.19, "mean_absolute_difference_as_percent_of_the_mean_size": 21.0, "mean_absolute_difference_in_changes_between_members_as_percent_of_their_mean_size": 53.3}}}, {"quantity": "the barrier, as the rise from the reactants to the highest of them, the top and the products, in eV", "methods_and_checks": ["Plane-wave PAW DFT. rev-vdW-DF2 made the structures and vibrations, from starts that learned potentials proposed, and r²SCAN+rVV10, optB88-vdW and RPBE are single points on those structures. optB88-vdW is close kin to rev-vdW-DF2, so their agreement shows little, and RPBE has no dispersion, so it binds large fragments too weakly. A star marks what is adsorbed. Each fragment is alone in its cell on a clean face, where a film that grows is crowded and rough. Energies are electronic, with no zero-point energy unless they say so. Against 15 barriers of small molecules on Ru, Rh, Ir and NiAl, derived from measurements (three are those of functionals that match molecular beams, one of them RPBE), the mean absolute error was 0.41 eV (46% of the mean size) in rev-vdW-DF2, 0.50 (55%) in r²SCAN+rVV10, 0.35 (39%) in optB88-vdW and 0.16 (18%) in RPBE. On average rev-vdW-DF2 put the 7 from the gas 0.56 eV (77%) too low, the 5 splittings on the surface 0.29 eV (31%) too low and the 3 recombinations 0.28 eV (22%) too high. In rev-vdW-DF2, 29 differences between them of over 0.2 eV (0.87 on average) were 58% off, and 86% had the right sign. So rev-vdW-DF2 missed our pass mark (0.2 eV and 25%, with differences under 50% off and 85% right in sign). RPBE met it. Trends between faces are barely tested. No measured case had a halogen, a precursor or a large ligand, or was on Mo or a silicide. In all 26 whole reactions that were checked against tabulated enthalpies (of metal halides, carbonyls and RuO₄), all four methods put the way from the gaseous precursor to the film too far uphill, by a mean 1.6 to 1.9 eV a molecule (47% to 57% of the mean size). Their spread doesn't show this error, and how it's shared among the steps is unknown."], "members": [{"member": "HfN(100)", "rev-vdW-DF2": 1.35, "r²SCAN+rVV10": 1.39, "optB88-vdW": 1.3, "RPBE": 1.29}, {"member": "HfSi(210)", "note": "On a rigid slab the saddle has no imaginary mode, so its lowest one is left out of the rates.", "rev-vdW-DF2": 1.5, "r²SCAN+rVV10": 1.58, "optB88-vdW": 1.46, "RPBE": 1.36}], "agreement": {"margin": 0.05, "all methods but RPBE": {"on_each_member's_sign": {"agree": 2, "disagree": 0}, "on_each_pair's_order": {"agree": 1, "disagree": 0}}, "all methods": {"on_each_member's_sign": {"agree": 2, "disagree": 0}, "on_each_pair's_order": {"agree": 1, "disagree": 0}}, "r²SCAN+rVV10 against rev-vdW-DF2": {"on_each_member's_sign": {"agree": 2, "disagree": 0}, "on_each_pair's_order": {"agree": 1, "disagree": 0}, "mean_difference": 0.06, "mean_absolute_difference_as_percent_of_the_mean_size": 4.2, "mean_absolute_difference_in_changes_between_members_as_percent_of_their_mean_size": 26.7}, "optB88-vdW against rev-vdW-DF2": {"on_each_member's_sign": {"agree": 2, "disagree": 0}, "on_each_pair's_order": {"agree": 1, "disagree": 0}, "mean_difference": -0.045, "mean_absolute_difference_as_percent_of_the_mean_size": 3.2, "mean_absolute_difference_in_changes_between_members_as_percent_of_their_mean_size": 6.7}, "RPBE against rev-vdW-DF2": {"on_each_member's_sign": {"agree": 2, "disagree": 0}, "on_each_pair's_order": {"agree": 1, "disagree": 0}, "mean_difference": -0.1, "mean_absolute_difference_as_percent_of_the_mean_size": 7.0, "mean_absolute_difference_in_changes_between_members_as_percent_of_their_mean_size": 53.3}}}]}